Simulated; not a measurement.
{"formula": "NbFe4Ni", "space_group": "F-43m", "property": "orbital make-up of the electronic states", "method": {"name": "r²SCAN, with Löwdin's projections of the states", "program": "our DFT code", "known_error": "In our tests on 61 crystals, our DFT code and VASP agreed within 0.05 eV on a centre and 1 point on a share nine times in ten, but another choice of orbitals often changes a share by 10 to 60% of itself, and typically moves a centre by 0.1 eV, or by 0.3 for an early metal's d and 0.7 for a metal's p."}, "notes": ["Our DFT code projects the states on free atoms' orbitals, made orthogonal by Löwdin's method, and our own script averages over energy, so counts and shares are approximate.", "A shell's centre is the mean energy of the middle 80% of its filled states, over all its element's atoms, and its marks are the means around their 10% and 90% points. Its count includes its share of the bonds, so a formally empty shell has one too.", "Energies are from the Fermi level, and states are counted down to −12 eV, or −17 for Nb 4d. A shell may have gaps between its marks, so its centre is a mean and needn't be a level. Weight in a distant band can pull a mark far out, and the centre too.", "Densities of states are of both spins, and are converged to about 5%, except beside narrow peaks and in dips. Those at the Fermi level are averaged over about 0.1 eV, so beside a steep edge they take in its tail.", "The rest of the states lies in shells that aren't named, such as most elements' outer s, or in no orbital, as between the atoms. Most metals' empty p shells aren't projected on, so their neighbours' counts and shares take in part of that weight.", "The remaining notes are on the crystal's structure and ground state.", "r²SCAN puts the magnetic metals Cr, Fe and Co too low in energy beside many of their compounds, so one that has been made can seem unstable, most of all where that element is among its competing phases.", "r²SCAN can give a metal moments that are too large, or that the real one lacks, and can choose the wrong order."], "values": {"filled_shells": {"Nb 4d": {"electrons_per_atom": 4.4, "centre_eV": -2.77, "lower_mark_eV": -4.9, "upper_mark_eV": -0.7}, "Fe 3d": {"electrons_per_atom": 6.8, "centre_eV": -2.66, "lower_mark_eV": -4.6, "upper_mark_eV": -0.9}, "Ni 3d": {"electrons_per_atom": 8.8, "centre_eV": -2.1, "lower_mark_eV": -3.6, "upper_mark_eV": -0.8}}, "states_at_the_fermi_level_per_eV_per_atom": 0.52, "mean_states_per_eV_per_atom_in_ranges_from_the_fermi_level": {"−1.5 to 0 eV": 1.01, "−0.3 to 0 eV": 0.46, "0 to 0.3 eV": 1.04, "0 to 1.5 eV": 0.78}, "shares_at_the_fermi_level_percent": {"Fe 3d": 56, "Nb 4d": 21, "Ni 3d": 13, "the rest": 10}, "states_at_the_fermi_level_per_eV_per_atom_of_its_element": {"Nb 4d": 0.65, "Fe 3d": 0.44, "Ni 3d": 0.4}}, "structure": {"cell": {"a": 6.713}, "sites": [["Nb", "4a", 0, 0, 0], ["Fe", "16e", 0.6254, 0.6254, 0.6254], ["Ni", "4c", 0.25, 0.25, 0.25]], "relaxed_in": "r²SCAN", "starting_structure": "a calculated one from the Alexandria database"}, "ground_state": {"method": "r²SCAN", "program": "our DFT code", "energy_above_hull_meV_per_atom": 123, "magnetic_order": "ferrimagnetic"}, "notes_on_the_results": {"notes": ["Within 1.5 eV of the Fermi level the density of states, per eV and atom and averaged over about 0.1 eV, is highest (2.22) at the lower end of that range. Within 1.5 eV of the Fermi level it is lowest (0.39) at +0.60 eV."]}, "run_times": {"this_property": ["Our DFT code, r²SCAN single point with density of states (6 atoms, 9×9×9 k-mesh, 17×17×17 k-mesh for the density of states, spin-polarised): 63 s on 4 vCPUs (AMD EPYC)."]}}